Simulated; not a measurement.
{"formula": "NpV2O6", "space_group": "C2/m", "property": "electric field gradients and quadrupole couplings", "method": {"name": "r²SCAN+U (U = 1 eV on Np and 1 eV on V)", "program": "dft", "known_error": "In our tests on 74 crystals, none a known magnet or with a U, 83 quadrupole couplings lay typically 10% from the measured ones, but small ones can be far off, and in four salts with nearly degenerate d orbitals Fe's Mössbauer splittings were mostly 1.6 to 3 times too large."}, "notes": ["The gradients are for atoms at rest. Vzz is the tensor's principal value of largest size. A coupling is the size of eQVzz/h, for the isotope's tabulated quadrupole moment Q (Stone, IAEA, INDC(NDS)-0833, 2021). A site's number counts its element's sites in the structure's order.", "Spin–orbit coupling is left out, which can move the gradients at and beside Np. In our tests it moved some heavy elements' by next to nothing, and Bi's in Bi₂Se₃ by over half.", "The gradients are those of the magnetic state, whose order, uneven filling of the orbitals or slight distortion can give a site a gradient or an asymmetry that the structure's symmetry forbids. Where it makes a site's atoms differ, the largest is given. An NQR line leaves out the hyperfine field of that order, which would split it.", "The remaining notes are on the crystal's structure and ground state.", "The ground state's moments on neptunium are the spins alone, without the orbital moments that spin–orbit coupling brings. The real moments on neptunium, and their order, may be quite different, or they may vanish.", "In our tests on oxides, the gap in r²SCAN with a U missed measured ones by 0.5 eV on average, and was about as often too wide as too narrow.", "r²SCAN+U can choose the wrong magnetic order, or give one to a crystal that really has none.", "With a U, an order of the d orbitals can distort a crystal far more than it really does."], "caution": "Some of these results are doubtful; see the notes after them.", "structure": {"cell": {"a": 4.918, "b": 8.909, "c": 4.833, "beta": 91.1}, "sites": [["Np", "2a", 0, 0, 0], ["V", "4h", 0, 0.338, 0.5], ["O", "4i", 0.3597, 0, 0.7206], ["O", "8j", 0.188, 0.1787, 0.2813]], "relaxed_in": "r²SCAN+U (U = 1 eV on Np and 1 eV on V)", "starting_structure": "a guess, made by putting other elements into another crystal's structure, and relaxing or resizing it with learned potentials"}, "values": {"sites": {"Np": {"Vzz_1e21_V_per_m2": null}, "V": {"Vzz_1e21_V_per_m2": 3.15, "asymmetry": 0.14, "Vzz_axis": "at 15° to its shortest bond (to O)", "isotope": "51V", "quadrupole_coupling_size_MHz": 3.96, "highest_NQR_line_MHz": 0.848}, "O1": {"Vzz_1e21_V_per_m2": -2.26, "asymmetry": 0.33, "isotope": "17O", "quadrupole_coupling_size_MHz": 1.4, "highest_NQR_line_MHz": 0.412}, "O2": {"Vzz_1e21_V_per_m2": -2.37, "asymmetry": 1.0, "isotope": "17O", "quadrupole_coupling_size_MHz": 1.47, "highest_NQR_line_MHz": 0.388}}}, "ground_state": {"method": "r²SCAN+U", "program": "dft", "energy_above_hull_meV_per_atom": 13, "magnetic_order": "ferromagnetic", "kind_of_order_is_decided_in_this_method": false}, "notes_on_the_results": {"notes": ["In 10²¹ V/m², Vzz comes out as −16.0 (asymmetry 0.04) at Np. That isn't given as a value, since the f shell may be partly filled, and this calculation can't be relied on for which of its orbitals are filled.", "By Löwdin's projections, V's d orbitals hold 3.16 electrons, and dxy + dx²−y² − (dxz + dyz)/2 − dz² is +0.52, with z along the axis of Vzz. These counts move charge from anions to cations, so they compare only between sites with like neighbours, and to about 0.03 electron. A positive imbalance makes Vzz more positive, but uneven p orbitals, which aren't counted, often outweigh it.", "Where the asymmetry is near 1, Vzz's sign and axis say little.", "The remaining notes are on the crystal's structure and ground state.", "The crystal's relaxation began in space group P-31m with 9 atoms in the primitive cell, and didn't keep that symmetry.", "The magnetic order is undecided, since an order that lay near or below parallel spins in rougher runs has no final run on this structure.", "The electrons with a U may settle in several states, and this is the lowest that a search found in this cell."]}, "run_times": {"this_property": ["r²SCAN+U single point with electric field gradients (18 atoms, 180 k-points, spin-polarised): 44 s on 16 vCPUs (Intel Xeon).", "r²SCAN+U single point (18 atoms, 180 k-points, spin-polarised): 31 s on 16 vCPUs (Intel Xeon).", "Together these used 20 vCPU-minutes."]}}